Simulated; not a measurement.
{"formula": "LuTa7O19", "space_group": "P-6c2", "property": "lattice thermal conductivity", "of": {"temperature_K": 600}, "method": {"name": "the phonons' Boltzmann equation with three-phonon, four-phonon and isotope scattering, and wave-like tunnelling between branches, on forces from r²SCAN", "program": "The DFT code, phono3py 4.13 and FourPhonon 1.3, with our own scripts for the force constants", "known_error": "In our tests near 300 K, some in PBEsol, crystals that were too anharmonic for this method or had imaginary modes came out at 0.3 to 4 times the measured value."}, "notes": ["The crystal is taken as perfectly ordered, and any mixing of its elements on one kind of site, as in a solid solution, would usually lower the conductivity, and greatly if their masses differ widely.", "An element's sites are numbered in the order in which the structure lists them.", "Wavevectors q are in the reciprocal axes of the conventional cell.", "The values leave out spin–orbit coupling.", "The remaining notes are on the crystal's structure and ground state.", "In a wide-gap oxide of Ti, V, Nb, Ta, Mo or W, the gap in r²SCAN is typically 0 to 15% below the measured edge of absorption, by our tests.", "With spin–orbit coupling a gap in r²SCAN is usually too narrow, so it needn't be nearer the real one than the gap without."], "caution": "Some of these results are doubtful; see the notes after them.", "structure": {"cell": {"a": 6.202, "c": 19.881}, "sites": [["Lu", "2a", 0, 0, 0], ["Ta", "2c", "1/3", "2/3", 0], ["Ta", "12l", 0.0268, 0.333, 0.1556], ["O", "4g", 0, 0, 0.1314], ["O", "4h", "1/3", "2/3", 0.1654], ["O", "6k", 0.0457, 0.2909, 0.25], ["O", "12l", 0.0963, 0.3742, 0.0554], ["O", "12l", 0.4206, 0.0869, 0.6531]], "relaxed_in": "r²SCAN", "starting_structure": "a calculated one from the Materials Project"}, "values": {"conductivity_W_per_m_K": null}, "ground_state": {"method": "r²SCAN", "program": "dft", "energy_above_hull_meV_per_atom": 5, "magnetic_order": "none"}, "notes_on_the_results": {"notes": ["The conductivity isn't settled, since at 600 K the calculated widths of its phonons are on average 11.6% of their frequencies, and we trust this perturbation theory only up to 8%. Without four-phonon scattering, whose calculated rates are unsure once they are so high, the mean width would be 7.3%. The fitted force constants give no imaginary phonon.", "The solution itself came to 1.55 W/(m K), as a mean over directions. That and the figures below may be far off, and count as no values. In our tests, crystals that were too anharmonic mostly came out at 0.4 to 0.9 times their measured conductivities, but CuI at 4 times. The force constants were fitted to the forces in 26 randomly displaced supercells, with Born charges found by perturbation theory with r²SCAN.", "By direction, the solution came to 1.32 W/(m K) in the plane of a and b, and 2.01 along c.", "The heat capacity is 3.09 MJ/(m³ K). In displacements as large as classical thermal motion's, the cubic forces are 17% of the harmonic ones. The strongest bonds set that figure, which says little of a loosely held atom. Over all the modes, most of which carry little heat, the phonons' widths are on average 11.6% of their frequencies, and would be 7.3% without four-phonon scattering. Four-phonon collisions make 20% of the scattering of those that carry the heat.", "Half of the heat is carried by phonons below 67 cm⁻¹, and nine tenths below 400, in a spectrum that reaches 988. Half is carried by free paths of over 1.9 nm, in modes that hold 0.93% of the heat capacity. Half is carried by phonons that are faster than 2.5 km/s, and half by those that live longer than 0.94 ps. These medians follow whichever modes still carry the heat, so more scattering can raise them.", "By frequency, in steps of 100 cm⁻¹ from zero, the shares of the heat are 63, 18, 5, 3, 3 and 3%, with 4% above 600. By branch, counted from the lowest at each wavevector, the first 6 carry 16, 16, 6, 3, 3 and 0%, and the other 156 together 55%.", "These are the 8 modes with the largest shares of the heat on this mesh of 75 wavevectors, each with its number of equivalent wavevectors, its frequency, speed and lifetime, and their joint share: branch 2 at q = (0, 0, 1/3), ×2, 16 cm⁻¹, 2.8 km/s, 46 ps, 9.9%; branch 1 at q = (0, 0, 1/3), ×2, 16 cm⁻¹, 2.8 km/s, 46 ps, 9.9%; branch 1 at q = (1/5, 0, 1/3), ×12, 37 cm⁻¹, 2.9 km/s, 1.2 ps, 4.0%; branch 3 at q = (1/5, 0, 1/3), ×12, 44 cm⁻¹, 2.4 km/s, 2.9 ps, 3.5%; branch 5 at q = (0, 0, 1/3), ×2, 35 cm⁻¹, 5.6 km/s, 3.9 ps, 3.3%; branch 9 at q = (1/5, 0, 0), ×6, 67 cm⁻¹, 3.9 km/s, 0.95 ps, 3.1%; branch 2 at q = (1/5, 0, 0), ×6, 34 cm⁻¹, 3.2 km/s, 1.2 ps, 2.8%; branch 1 at q = (1/5, 0, 0), ×6, 34 cm⁻¹, 2.2 km/s, 2.2 ps, 2.4%. The modes nearest Γ also stand for the longer waves that the mesh misses, so their shares, and those of the lowest frequencies, depend on the mesh. The four-phonon rates are sampled at random, so the lifetime and share of a mode that is scattered mostly that way can be far off.", "It would be 11% higher without four-phonon scattering, 1% higher with one isotope of each element, and the same by relaxation times, which treat every collision as resisting the flow. Tunnelling between modes gives 67% of it, or 1.0 W/(m K), which is left out of the shares of the heat above. In grains of 100 nm, whose walls scatter every phonon, it is 1.49 W/(m K), or 96% as much. That includes 1.0 W/(m K) of tunnelling, which was calculated again with the walls' scattering added to the modes' widths. Of the heat in those grains, tunnelling aside, half is carried below 76 cm⁻¹ and nine tenths below 446, and the lowest three branches carry 31%. With tunnelling, the conductivity within such a grain is 1.31 W/(m K) along a, 1.31 along b and 1.83 along c. Tunnelling isn't calculated again for the mean values without four-phonon scattering and with one isotope of each element, but is held at 1.0 W/(m K).", "By the fitted force constants, the lowest optical mode at Γ is 41 cm⁻¹, moving the atoms mostly perpendicular to c, with 78% of its kinetic energy on Ta (66% on Ta2 and 12% on Ta1), 11% on Lu and 11% on O; and the lowest mode of the waves that double the cell, at A, is 24 cm⁻¹, moving the atoms mostly perpendicular to c, with 75% of its kinetic energy on Ta (65% on Ta2) and 16% on O. Under 40 cm⁻¹ the fit can be off by tens of cm⁻¹, and can hide a weak instability. A mode can be low because its atoms are heavy, so these shares needn't show which atom is held most loosely.", "At 600 K its phonons are strongly damped. Heat then also shifts their frequencies, which is left out, and can change the value by a third or more.", "A separate calculation of its harmonic spectrum, by frozen waves, found no imaginary mode at its own wavevectors.", "The remaining notes are on the crystal's structure and ground state.", "The ground state's band edges weren't searched for again with spin–orbit coupling, so its gap with that may be too wide."]}, "run_times": {"this_property": ["Drawing of randomly displaced supercells: 4 s on 4 vCPUs (Intel Xeon).", "r²SCAN single point, 14 runs: from 68 s to 5.5 min (both of those: 216 atoms, 2 k-points) on 4 vCPUs, summing to 36 min.", "r²SCAN single point, 15 runs: from 37 s (216 atoms, 2 k-points) to 2.7 min (270 atoms, 3 k-points) on 16 vCPUs (AMD EPYC), summing to 16 min.", "r²SCAN single point (162 atoms, 4 k-points): 3 s on one H100 GPU.", "r²SCAN DFPT permittivity and Born charges with their ground state (54 atoms, 32 k-points, further k-points of its own for the field's response): 4.3 min on 4 vCPUs (Intel Xeon Platinum 8488C).", "phono3py and FourPhonon, phonon Boltzmann transport with three-phonon scattering and randomly sampled four-phonon processes, after a fit of force constants to given forces (54 atoms, 75 three-phonon q-points): 12 min on 16 vCPUs (AMD EPYC).", "Together these used 10 vCPU-hours and 3 s of an H100."]}}